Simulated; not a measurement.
{"formula": "LaFe4Sb12", "space_group": "Immm", "property": "relaxed structure and ground state", "method": {"name": "PBE+U (U = 3.5 eV on Fe)", "program": "dft", "in_general": "The crystal is relaxed with density functional theory in a plane-wave PAW code, using PBE+U, with spin. That is PBE, a GGA functional, with Dudarev's U of 2.4 eV on V, 2.8 eV on Cr, 3.9 eV on Mn, 3.5 eV on Fe, 3.32 eV on Co, 6.2 eV on Ni, 4.38 eV on Mo and 6.2 eV on W. DFT starts from a learned potential's guess (PET-MAD or PET-OMat) where that lies near the starting structure, and from the starting structure too where the guess goes far. A few collinear magnetic orders are tried wherever a moment survives, and the relaxation keeps the starting symmetry unless such an order, or an order of the orbitals, lowers it. All this is at 0 K, for perfectly ordered crystals, without zero-point energy, spin–orbit coupling or long-range dispersion forces. Each U acts on the metal's d orbitals, made orthogonal to its neighbours' orbitals. The values are those that Wang et al. use (2021, Sci. Rep. 11, 15496), but we refitted V's, Cr's and Fe's to measured enthalpies, since theirs act on other orbitals and are too strong on these. With a U the d electrons can settle in several states, so the DFT code searches for the lowest within the cell. Where its orbitals have less symmetry than the crystal, the atoms are free to follow.", "caveats": ["The U was chosen for oxides and halides, and favours moments. In our tests of r²SCAN+U the alloy FeAl, which has no magnetic order, got 2.7 μB on Fe."]}, "notes": ["The U was chosen for oxides and halides, and favours moments. In our tests of r²SCAN+U the alloy FeAl, which has no magnetic order, got 2.7 μB on Fe."], "caution": "Some of these results are doubtful; see the notes after them.", "values": {"volume_Å3_per_atom": 25.04, "density_g_per_cm3": 7.11, "band_gap_eV": 0.0, "magnetic_order": "antiferromagnetic", "net_spin_moment_μB_per_formula_unit": 0.0, "largest_atomic_spin_moment_μB": 2.35}, "structure": {"cell": {"a": 9.435, "b": 9.486, "c": 9.512}, "sites": [["La", "2a", 0, 0, 0], ["Fe", "8k", 0.25, 0.25, 0.25], ["Sb", "8l", 0, 0.3398, 0.1544], ["Sb", "8m", 0.1566, 0, 0.341], ["Sb", "8n", 0.3395, 0.157, 0]], "relaxed_in": "PBE+U (U = 3.5 eV on Fe)", "starting_structure": "a calculated one from the Materials Project", "before_relaxation": {"space_group": "Im-3", "cell": {"a": 9.139}, "sites": [["La", "2a", 0, 0, 0], ["Fe", "8c", 0.25, 0.25, 0.25], ["Sb", "24g", 0, 0.1626, 0.3357]]}}, "notes_on_the_results": {"notes": ["Relaxed LaFe₄Sb₁₂: space group Immm, which is within 0.1 Å of space group Im-3, 17 atoms in the primitive cell, 25.04 Å³ per atom, 7.11 g/cm³", "The crystal began in space group Im-3 with 17 atoms in the primitive cell, and lost some of that symmetry.", "Neighbours: La has 12 Sb (4 at 3.53, 4 at 3.54 and 4 at 3.56 Å) [distorted icosahedron]. Fe has 6 Sb at 2.67 Å [octahedron, angles 84 to 96°]. Sb1 has 2 Fe at 2.67 Å (124° apart), 2 Sb at 2.94 and 3.04 Å and 1 La at 3.54 Å. Sb2 has 2 Fe at 2.67 Å (125° apart), 2 Sb at 2.95 and 3.02 Å and 1 La at 3.56 Å. Sb3 has 2 Fe at 2.67 Å (126° apart), 2 Sb at 2.98 and 3.03 Å and 1 La at 3.53 Å.", "Formation energy: not given, since in PBE+U it is measured from an energy of Fe fitted to oxides and halides, which may not hold here. In our tests in r²SCAN+U such fitted energies put FeS₂, MoS₂, VN, WC and NiAl 0.3 to 0.6 eV per atom above their measured enthalpies.", "Energy above competing phases: not given, for the same reason.", "Magnetism: antiferromagnetic, with no net moment. Spins are opposed in all of the Fe–Fe pairs at 4.72 Å and in half at 4.75 Å. The spins form alternating (110) layers, 3.3 Å apart. The moments within atomic spheres, whose radii are about 0.4 of each atom's shortest bond and so grow with it, are Fe ±2.35, Sb3 ±0.08 μB.", "This is the lowest state found from ten collinear starts. On the structure relaxed from parallel spins, rougher runs with fewer k-points give the states these energies in meV per Fe, by the share of Fe–Fe pairs that are opposed: this order (2/3 at 4.73 Å), −64; all at 4.73 Å, −56; 1/3 at 4.73 Å, −47; half at 4.73 Å, −45; parallel, 0. With each relaxed and with the full k-points, this state lies 70 meV per Fe below parallel spins. The list leaves out the state without moments, which lies at +662.", "Occupations of the d shells' natural orbitals, out of 1 for each spin, with U = 3.5 eV on Fe: Fe, majority 0.97 × 2, 0.96, 0.88, 0.87 and minority 0.89, 0.86, 0.23, 0.19, 0.05.", "These electrons may settle in several states, and this is the lowest that a search found in this cell. Their orbitals have less symmetry than the starting structure, and the atoms were free to follow.", "Band gap (PBE+U): none, so it is a metal. The density of states at the Fermi level, averaged over about 0.1 eV, is 0.38 per eV per atom."], "on_the_method": {"caveats": ["Formation energy: not given, since in PBE+U it is measured from an energy of Fe fitted to oxides and halides, which may not hold here. In our tests in r²SCAN+U such fitted energies put FeS₂, MoS₂, VN, WC and NiAl 0.3 to 0.6 eV per atom above their measured enthalpies."]}}, "run_times": {"this_calculation": ["PBE+U single point, 21 runs: from 12 s (17 atoms, 3×3×3 k-mesh, spin-polarised) to 69 s (17 atoms, 4×4×4 k-mesh, spin-polarised, light settings) on 4 vCPUs (AMD EPYC), summing to 8.2 min.", "PBE+U single point, 9 runs (spin-polarised): from 9 s (17 atoms, 5×5×5 k-mesh, light settings) to 66 s (17 atoms, 6×6×6 k-mesh) on 16 vCPUs, summing to 4.5 min.", "PBE+U search for the lowest filling of the orbitals, 3 runs (17 atoms, 2×2×2 k-mesh, spin-polarised, light settings): 23 s to 5.0 min each on 4 vCPUs (AMD EPYC), summing to 8.0 min.", "PBE+U relaxation, 2 runs (17 atoms, 5×5×5 k-mesh, spin-polarised): 14 s (5 steps) and 44 s (7 steps) on 16 vCPUs (AMD EPYC).", "PBE+U single point with band energies (17 atoms, 6×6×6 k-mesh, bands at 171 k-points, spin-polarised): 1.9 min on 16 vCPUs (AMD EPYC).", "Together these used 3.0 vCPU-hours."]}}